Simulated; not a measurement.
{"formula": "ScVPt6", "space_group": "P4/mmm", "property": "plasma frequency and Fermi velocity", "method": {"name": "r²SCAN", "program": "The DFT code and BoltzTraP2 26.3.1", "known_error": "In our tests on 28 metals, its plasma frequencies missed the measured ones by 13% in the median and were mostly too high, most of all in the magnets Fe and FeSn, at 1.7 and 2.6 times the measured."}, "notes": ["BoltzTraP2 interpolated the bands from 10008 irreducible k-points. The sums over the Fermi surface are at 300 K, without spin–orbit coupling. The plasma frequency is Drude's, unscreened. All electrons are taken to have one mean free path λ, which isn't calculated. Correlations that make electrons heavier are left out.", "These are the figures of the magnetic order that is given, and can change much with that order.", "The remaining notes are on the crystal's structure and ground state.", "r²SCAN can give a metal moments that are too large, or that the real one lacks, and can choose the wrong order."], "values": {"plasma_frequency_eV": 3.65, "rms_fermi_velocity_1e5_m_per_s": 3.73, "resistivity_times_mean_free_path_1e-16_ohm_m2": 15.3, "lowest_plasma_frequency_eV": 2.56, "highest_plasma_frequency_eV": 4.09, "resistivity_times_mean_free_path_along_best_axis_1e-16_ohm_m2": 12.5, "resistivity_times_mean_free_path_along_worst_axis_1e-16_ohm_m2": 28.2}, "structure": {"cell": {"a": 3.929, "c": 7.912}, "sites": [["Sc", "1a", 0, 0, 0], ["V", "1b", 0, 0, 0.5], ["Pt", "1c", 0.5, 0.5, 0], ["Pt", "1d", 0.5, 0.5, 0.5], ["Pt", "4i", 0, 0.5, 0.2577]], "relaxed_in": "r²SCAN", "starting_structure": "a calculated one from the Alexandria database"}, "ground_state": {"method": "r²SCAN", "program": "dft", "energy_above_hull_meV_per_atom": 2, "magnetic_order": "antiferromagnetic"}, "notes_on_the_results": {"notes": ["The plasma frequency is 4.09 eV in the ab plane and 2.56 along c, with a root mean square of 3.65. On their own k-mesh, these sums have 0.56 states per eV and atom at the Fermi level.", "The resistivity times λ is 12.5 × 10⁻¹⁶ Ω m² in the ab plane and 28.2 along c, with a harmonic mean of 15.3."]}, "run_times": {"this_property": ["r²SCAN single point with band energies, 59 runs (16 atoms, 392 k-points, spin-polarised): from 36 s (bands at 44 k-points) to 2.5 min (bands at 312 k-points) on 16 vCPUs (AMD EPYC), summing to 79 min.", "BoltzTraP2, band interpolation and Boltzmann transport, 5 runs (16 atoms): from 6 s (30 bands, 44 irreducible k-points) to 25 s (30 bands, 1,377 irreducible k-points) on 4 vCPUs (AMD EPYC), summing to 57 s.", "BoltzTraP2, band interpolation and Boltzmann transport, 2 runs (16 atoms, 30 bands): 86 s (3,750 irreducible k-points) and 12 min (10,008 irreducible k-points) on 32 vCPUs (AMD EPYC).", "Together these used 28 vCPU-hours."]}}